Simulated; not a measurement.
{"formula": "K2VO(P2O7)", "space_group": "P4bm", "property": "electric field gradients and quadrupole couplings", "method": {"name": "r²SCAN+U (U = 1 eV on V)", "program": "dft", "known_error": "In our tests on 74 crystals, none a known magnet or with a U, 83 quadrupole couplings lay typically 10% from the measured ones, but small ones can be far off, and in four salts with nearly degenerate d orbitals Fe's Mössbauer splittings were mostly 1.6 to 3 times too large."}, "notes": ["The gradients are for atoms at rest. Vzz is the tensor's principal value of largest size. A coupling is the size of eQVzz/h, for the isotope's tabulated quadrupole moment Q (Stone, IAEA, INDC(NDS)-0833, 2021). A site's number counts its element's sites in the structure's order.", "The gradients are those of the magnetic state, whose order, uneven filling of the orbitals or slight distortion can give a site a gradient or an asymmetry that the structure's symmetry forbids. Where it makes a site's atoms differ, the largest is given. An NQR line leaves out the hyperfine field of that order, which would split it.", "The remaining notes are on the crystal's structure and ground state.", "r²SCAN+U can choose the wrong magnetic order, or give one to a crystal that really has none.", "A U can give moments to a compound with one d electron that really has none, as it does the metal SrVO₃, and VO₂, whose ions really pair."], "caution": "The crystal's structure or ground state is in some doubt; see the notes after the results.", "values": {"sites": {"K": {"Vzz_1e21_V_per_m2": -1.91, "asymmetry": 0.1, "isotope": "39K", "quadrupole_coupling_size_MHz": 2.79, "highest_NQR_line_MHz": 1.4}, "V": {"Vzz_1e21_V_per_m2": 8.99, "asymmetry": 0.0, "Vzz_axis": "along c (towards a neighbouring O)", "isotope": "51V", "quadrupole_coupling_size_MHz": 11.3, "highest_NQR_line_MHz": 2.42}, "P": {"Vzz_1e21_V_per_m2": 5.79, "asymmetry": 0.62}, "O1": {"Vzz_1e21_V_per_m2": -1.24, "asymmetry": 0.0, "isotope": "17O", "quadrupole_coupling_size_MHz": 0.767, "highest_NQR_line_MHz": 0.23}, "O2": {"Vzz_1e21_V_per_m2": 13.3, "asymmetry": 0.37, "isotope": "17O", "quadrupole_coupling_size_MHz": 8.22, "highest_NQR_line_MHz": 2.4}, "O3": {"Vzz_1e21_V_per_m2": 7.57, "asymmetry": 0.08, "isotope": "17O", "quadrupole_coupling_size_MHz": 4.69, "highest_NQR_line_MHz": 1.4}, "O4": {"Vzz_1e21_V_per_m2": 9.74, "asymmetry": 0.42, "isotope": "17O", "quadrupole_coupling_size_MHz": 6.03, "highest_NQR_line_MHz": 1.75}}}, "structure": {"cell": {"a": 8.323, "c": 5.365}, "sites": [["K", "4c", 0.1716, 0.6716, 0], ["V", "2a", 0, 0, 0.473], ["P", "4c", 0.3717, 0.8717, 0.4839], ["O", "2a", 0, 0, 0.7693], ["O", "2b", 0.5, 0, 0.3721], ["O", "4c", 0.3738, 0.8738, 0.7611], ["O", "8d", 0.0757, 0.2138, 0.3619]], "relaxed_in": "r²SCAN+U (U = 1 eV on V)", "starting_structure": "a measured one from the Crystallography Open Database"}, "ground_state": {"method": "r²SCAN+U", "program": "dft", "energy_above_hull_meV_per_atom": 2, "magnetic_order": "antiferromagnetic"}, "notes_on_the_results": {"notes": ["By Löwdin's projections, V's d orbitals hold 3.22 electrons, and dxy + dx²−y² − (dxz + dyz)/2 − dz² is +0.31, with z along the axis of Vzz. These counts move charge from anions to cations, so they compare only between sites with like neighbours, and to about 0.03 electron. A positive imbalance makes Vzz more positive, but uneven p orbitals, which aren't counted, often outweigh it.", "The remaining notes are on the crystal's structure and ground state.", "The electrons with a U may settle in several states, and this is the lowest that a search found in this cell."]}, "run_times": {"this_property": ["r²SCAN+U single point with electric field gradients (26 atoms, 175 k-points, spin-polarised): 39 s on 16 vCPUs (AMD EPYC).", "r²SCAN+U single point (26 atoms, 175 k-points, spin-polarised): 53 s on 16 vCPUs (AMD EPYC).", "Together these used 25 vCPU-minutes."]}}